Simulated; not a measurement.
{"formula": "Sr3InO", "space_group": "C2/m", "property": "Bader charges", "method": {"name": "r²SCAN+rVV10, with Bader's analysis of the density", "program": "our DFT code", "known_error": "In our tests on over 100 crystals, our DFT code's and VASP's mean charges of an element differed by 0.01 e in the median, and by about 0.3 e at most, in perchlorates, where our DFT code's match a calculation with all the electrons."}, "notes": ["Sites are numbered by element in the order of the structure's list, and are given only where an element's atoms differ by 0.05 e or more.", "A Bader charge is not an oxidation state: in a salt it's usually smaller, and in an alloy it also counts how the atoms share the space.", "Our own script averages the atoms' charges, and gives any maximum of the density on a bond between two like atoms of a non-metal or metalloid to those atoms.", "Electrons between the atoms, as in an electride, count as an atom's unless the density has a maximum there."], "structure": {"cell": {"a": 15.119, "b": 3.956, "c": 12.287, "beta": 112.55}, "sites": [["Sr", "4i", 0.0481, 0, 0.3909], ["Sr", "4i", 0.1123, 0, 0.965], ["Sr", "4i", 0.3028, 0, 0.314], ["In", "4i", 0.4153, 0, 0.8193], ["O", "4i", 0.1059, 0, 0.6007]], "relaxed_in": "r²SCAN+rVV10", "starting_structure": "a calculated one from the Alexandria database"}, "values": {"mean_charges_e": {"Sr": 1.2, "In": -2.03, "O": -1.57}, "charges_of_unlike_sites_e": {"Sr1": 1.31, "Sr2": 0.92, "Sr3": 1.38}, "mean_basin_volumes_Å3": {"Sr": 27.7, "In": 64.4, "O": 22.3}}, "ground_state": {"method": "r²SCAN+rVV10", "program": "our DFT code", "energy_above_hull_meV_per_atom": 151, "magnetic_order": "none"}, "notes_on_the_results": {"notes": ["The remaining notes are on the crystal's structure and ground state.", "The crystal lies 151 meV per atom above another structure of this formula, one from OQMD in space group Pm-3m."]}, "run_times": {"this_property": ["Our DFT code, r²SCAN+rVV10 single point with Bader charges (10 atoms, 300 k-points): 41 s on 16 vCPUs (Intel Xeon)."]}}